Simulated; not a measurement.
{"formula": "La3Y4In4", "space_group": "Immm", "property": "magnetic ground state among collinear orders", "method": {"name": "r²SCAN", "program": "dft", "known_error": "On metals with no moment on V to Ni or in an f shell in our tests, it told rightly whether a magnet has a net moment or is an antiferromagnet in 4 of 7, gave moments to 7 of 18 that have no magnetic order, and made weak magnets' moments several times too large. Its competing phases and elements may have used any of our builds. Put on one zero, their energies agreed within 0.13 meV per atom in nine of ten, but about one magnetic run in fifty ended in another state."}, "notes": ["The moments are spins alone, and a site's is that within a sphere whose radius is about 0.4 of its atom's shortest bond.", "A label such as La1 counts that element's sites, in the structure's order.", "The polarisation is averaged over about 0.1 eV."], "caution": "Some of these results are doubtful; see the notes after them.", "values": {"magnetic_order": "ferromagnetic", "kind_of_order_is_decided_in_this_method": true, "net_moment_μB_per_formula_unit": 2.45, "magnetisation_T": 0.08, "site_moments_μB": {"La1": 0.19, "La2": 0.11, "Y": 0.18, "In2": -0.05}, "spin_polarisation_at_fermi_level_percent": 38, "list_of_orders": [{"order": "parallel spins", "energy_meV_per_magnetic_atom": 0}, {"order": "another order (0.1 μB on Y)", "energy_meV_per_magnetic_atom": 10.6}, {"order": "spins opposed in all of the La1–La1 pairs at 5.00 Å (0.1 μB on Y)", "energy_meV_per_magnetic_atom": 13.9}]}, "structure": {"cell": {"a": 5.003, "b": 8.338, "c": 17.029}, "sites": [["La", "2a", 0, 0, 0], ["La", "4j", 0.5, 0, 0.3872], ["Y", "8l", 0, 0.2928, 0.3276], ["In", "4h", 0, 0.182, 0.5], ["In", "4i", 0, 0, 0.2116]], "relaxed_in": "r²SCAN", "starting_structure": "a calculated one from the Alexandria database"}, "ground_state": {"method": "r²SCAN", "program": "dft", "energy_above_hull_meV_per_atom": 90}, "notes_on_the_results": {"notes": ["By their coarse meshes of k-points, the list's energies can be several meV off.", "DFT often gives a metal weak moments that the real one lacks, so this one's may not be real.", "This is the lowest state found from 16 collinear starts. The list's distances and energies, per La or Y atom, are from rougher runs with fewer k-points, on the structure relaxed from parallel spins. With the two compared states relaxed and with the full k-points, the best other state (spins opposed in all of the Y–Y pairs at 3.71 Å and none of La1–La1 at 5.00 Å) lies 9.5 meV per La or Y atom higher. The list leaves out further states, from +14.8 up."]}}